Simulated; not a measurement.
{"formula": "CaBi2RhO6", "space_group": "P2_1/c", "property": "magnetic moments under pressure", "method": {"name": "r²SCAN, from cells of slightly less and more volume with the shape and atoms relaxed, at 0 K", "program": "dft", "known_error": "In our tests of r²SCAN on three strongly magnetic metals, the net moment's fall with pressure was within 12% of the measured one in two of them, but three times too small in YFe₂, and in 29 crystals whose d ln m/d ln V was 1 or more, another meta-GGA found no magnetic order in half, and typically differed by a factor of two in the rest."}, "notes": ["The values leave out spin–orbit coupling.", "The remaining notes are on the crystal's structure and ground state.", "Without a U, r²SCAN can turn an insulating oxide or halide with moments into a metal.", "The magnetic orders were compared without spin–orbit coupling, which is strong on Rh, and can change which is lowest.", "r²SCAN can give a metal moments that are too large, or that the real one lacks, and can choose the wrong order."], "structure": {"cell": {"a": 5.494, "b": 6.149, "c": 9.741, "beta": 123.62}, "sites": [["Ca", "2a", 0, 0, 0], ["Bi", "4e", 0.2284, 0.0632, 0.7204], ["Rh", "2d", 0.5, 0, 0.5], ["O", "4e", 0.159, 0.07, 0.2719], ["O", "4e", 0.1992, 0.6607, 0.0207], ["O", "4e", 0.3921, 0.2444, 0.0805]], "relaxed_in": "r²SCAN", "starting_structure": "a calculated one from the Alexandria database"}, "values": {"log_moment_slope_with_log_volume": 0.01, "hydrostatic_bulk_modulus_GPa": 74.6}, "ground_state": {"method": "r²SCAN", "program": "dft", "energy_above_hull_meV_per_atom": 40, "magnetic_order": "ferromagnetic"}, "notes_on_the_results": {"notes": ["With 2% less and more volume (steps of 0.02 in ln V), and the shape and atoms relaxed, in the same magnetic order, the pressure changes by +1.63 and −1.35 GPa, which is a bulk modulus of 74.6 GPa. Each 1% of volume changes a by 0.28%, b by 0.33% and c by 0.25%, and the angles too.", "The integral of the spin density's size, which is 0.11 μB per atom, changes by −0.06% when squeezed and by −0.01% when stretched, so d ln m/d ln V is 0.01. The net moment doesn't change."]}, "run_times": {"this_property": ["r²SCAN relaxation in a fixed cell, 7 runs (20 atoms, 336 k-points, spin-polarised): from 74 s (4 steps) to 2.0 min (6 steps) on 16 vCPUs (AMD EPYC), summing to 12 min."]}}